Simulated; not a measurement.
{"formula": "V6PtSb", "space_group": "Pm-3", "property": "plasma frequency and Fermi velocity", "method": {"name": "r²SCAN", "program": "The DFT code and BoltzTraP2 26.3.1", "known_error": "In our tests on 28 metals, its plasma frequencies missed the measured ones by 13% in the median and were mostly too high, most of all in the magnets Fe and FeSn, at 1.7 and 2.6 times the measured."}, "notes": ["BoltzTraP2 interpolated the bands from 397 irreducible k-points. The sums over the Fermi surface are at 300 K, without spin–orbit coupling, averaged over magnetic domains. The plasma frequency is Drude's, unscreened. All electrons are taken to have one mean free path λ, which isn't calculated. Correlations that make electrons heavier are left out.", "These are the figures of the magnetic order that is given, and can change much with that order.", "The remaining notes are on the crystal's structure and ground state.", "r²SCAN can give a metal moments that are too large, or that the real one lacks, and can choose the wrong order."], "caution": "The crystal's structure or ground state is in some doubt; see the notes after the results.", "structure": {"cell": {"a": 4.865}, "sites": [["V", "6f", 0.2436, 0, 0.5], ["Pt", "1a", 0, 0, 0], ["Sb", "1b", 0.5, 0.5, 0.5]], "relaxed_in": "r²SCAN", "starting_structure": "a calculated one from the Open Quantum Materials Database"}, "values": {"plasma_frequency_eV": 1.29, "rms_fermi_velocity_1e5_m_per_s": 0.98, "resistivity_times_mean_free_path_1e-16_ohm_m2": 31.9}, "ground_state": {"method": "r²SCAN", "program": "dft", "energy_above_hull_meV_per_atom": 63, "magnetic_order": "antiferromagnetic"}, "notes_on_the_results": {"notes": ["On their own k-mesh, these sums have 0.96 states per eV and atom at the Fermi level.", "The remaining notes are on the crystal's structure and ground state.", "In its magnetic order, a distortion strains the crystal by up to 0.4% and shifts atoms by up to 0.01 Å, which is averaged out in the structure that is given."]}, "run_times": {"this_property": ["r²SCAN single point with band energies, 5 runs (16 atoms, 432 k-points, spin-polarised): from 65 s (bands at 63 k-points) to 2.6 min (bands at 320 k-points) on 16 vCPUs (AMD EPYC), summing to 10 min.", "BoltzTraP2, band interpolation and Boltzmann transport, 3 runs (16 atoms, 24 bands): from 6 s (63 irreducible k-points) to 7 s (397 irreducible k-points) on 4 vCPUs (AMD EPYC), summing to 19 s.", "Together these used 2.7 vCPU-hours."]}}